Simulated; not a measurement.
{"formula": "Ta4AlC3", "space_group": "P6_3/mmc", "property": "the elastic constants, and the bulk, shear and Young's moduli", "method": {"name": "small strains, starting from the crystal as relaxed in r²SCAN+D4", "program": "our DFT code", "run_in": "r²SCAN+D4", "as_run": ["Our DFT code strained the relaxed crystal, in r²SCAN+D4."], "in_general": "The cell is strained slightly along each independent direction, its atoms are relaxed, and the elastic constants are read from the stresses, in the ground state's own method and magnetic order. The moduli are Hill's means for a dense polycrystal at 0 K. They say how a perfect crystal gives at first, and nothing of when it yields or breaks. Our DFT code, VASP or ABINIT gives the forces and stresses, and our own scripts fit the constants to them. Outside our DFT code they also relax the atoms, and they correct VASP's stress for its cutoff.", "caveats": ["Two forms have this group. This is α, of the Ti₄AlN₃ type, and β is calculated apart."]}, "notes": ["Our DFT code strained the relaxed crystal, in r²SCAN+D4."], "caution": "Some of these results are doubtful; see the notes after them.", "structure": {"cell": {"a": 3.121, "c": 24.125}, "sites": [["Ta", "4e", 0, 0, 0.1575], ["Ta", "4f", "1/3", "2/3", 0.0553], ["Al", "2c", "1/3", "2/3", 0.25], ["C", "2a", 0, 0, 0], ["C", "4f", "1/3", "2/3", 0.608]], "relaxed_in": "r²SCAN+D4", "starting_structure": "a measured one from the Crystallography Open Database"}, "values": {"bulk_modulus_in_GPa": 251, "shear_modulus_in_GPa": 161, "Young's_modulus_in_GPa": 398}, "notes_on_the_results": {"notes": ["Elastic constants in GPa (atoms relaxed under strains of about 2%, x along a and y in the plane of a and b): C₁₁ = 466, C₁₂ = 161, C₁₃ = 154, C₃₃ = 398, C₄₄ = 186.", "A polycrystal, by Hill's mean: bulk modulus 251 GPa, shear modulus 161 GPa, Young's modulus 398 GPa, Poisson's ratio 0.24.", "A strain moves atoms by up to 0.06 Å, so a constant may depend on the strain's size.", "A scan of these strained cells with the program dftd4 found no sharp step in D4."]}, "run_times": {"this_calculation": ["Our DFT code, r²SCAN+D4 relaxation in a fixed cell for the elastic constants, 5 runs (16 atoms, 1,452 k-points): from 30 s (3 steps) to 4.6 min (6 steps) on 16 vCPUs, summing to 8.7 min.", "Our DFT code, r²SCAN+D4 single point for the elastic constants (16 atoms, 1,452 k-points): 12 s on 16 vCPUs (Intel Xeon).", "dftd4, D4 dispersion coefficients under strain (16 atoms): 2 s on 4 vCPUs (AMD EPYC).", "Together these used 2.4 vCPU-hours."]}}